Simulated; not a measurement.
{"formula": "Ni2SiO4", "space_group": "Fd-3m", "property": "relaxed structure and formation energy", "method": {"name": "r²SCAN+U (U = 2.4 eV on Ni)", "program": "dft", "known_error": "On oxides and halides with a U in our tests, it missed measured formation enthalpies by 0.03 eV per atom and volumes by 1% on average. Its competing phases and elements may have used one too. Put on one zero, their energies agreed within 0.13 meV per atom in nine of ten, but about one magnetic run in fifty ended in another state."}, "notes": ["A learned potential took the relaxation's first steps, and DFT finished it. No distortion of lower symmetry was looked for, except any that an order of spins or orbitals brings, so the crystal may be unstable against one.", "The hull is built from a list of measured and predicted phases of these elements, in the same method. Most of those were relaxed by a learned potential and then loosely by DFT, which in a few left the potential's cell as it was.", "The energies of the metals with a U, and of O₂, F₂ and Cl₂, each have a shift that is fitted to measured formation enthalpies.", "The measured crystal that matches it was made under high pressure, and may be only metastable at normal pressure.", "The formation energy is relative to Ni's fitted energy, diamond Si and O₂'s fitted energy.", "Its gap is called direct or indirect in the zone of the magnetic cell, which is twice as large as the crystal's primitive cell and folds its bands.", "In our tests on oxides of divalent Mn or Ni, the gap in r²SCAN with a U was mostly too narrow, by up to 1.8 eV.", "r²SCAN+U can choose the wrong magnetic order, or give one to a crystal that really has none."], "structure": {"origin_choice": 2, "cell": {"a": 8.057}, "sites": [["Ni", "16c", 0, 0, 0], ["Si", "8b", 0.375, 0.375, 0.375], ["O", "32e", 0.2563, 0.2563, 0.2563]], "relaxed_in": "r²SCAN+U (U = 2.4 eV on Ni)", "before_relaxation": {"source": "a measured one from the Crystallography Open Database", "space_group": "Fd-3m", "origin_choice": 2, "cell": {"a": 8.045}, "sites": [["Ni", "16c", 0, 0, 0], ["Si", "8b", 0.375, 0.375, 0.375], ["O", "32e", 0.2561, 0.2561, 0.2561]]}}, "values": {"formation_energy_eV_per_atom": -2.049, "energy_above_hull_meV_per_atom": 0, "band_gap_eV": 3.68, "gap_is_direct": false, "least_direct_gap_eV": 3.72, "density_g_per_cm3": 5.32, "volume_Å3_per_atom": 9.34, "magnetic_order": "antiferromagnetic", "kind_of_order_is_decided_in_this_method": true, "net_moment_μB_per_formula_unit": 0.0, "dimensions_of_bonding": 3, "is_polar": false, "nearest_neighbours_Å": {"Si–O": 1.66, "Ni–O": 2.07}, "neighbours": {"Ni": "6 O at 2.07 Å [NiO₆ octahedron]", "Si": "4 O at 1.66 Å [SiO₄ tetrahedron]", "O": "1 Si at 1.66 Å and 3 Ni at 2.07 Å"}, "shortest_distances_of_other_pairs_Å": {"Ni–Ni": 2.85, "Ni–Si": 3.34, "Si–Si": 3.49}, "lowest_mixture_of_other_formulas": [{"formula": "NiO", "space_group": "Fm-3m", "share_of_atoms": 0.571, "formation_energy_eV_per_atom": -1.234, "structure_is_from": "the Materials Project"}, {"formula": "SiO2", "space_group": "P3_221", "share_of_atoms": 0.429, "formation_energy_eV_per_atom": -3.12, "structure_is_from": "the Materials Project"}], "energy_above_that_mixture_meV_per_atom": -7}, "measured": ["Measured at 293 K: a = 8.045 Å (Yamanaka, Physics and Chemistry of Minerals, 1986; COD 9005817). That crystal was made under high pressure. The relaxed volume is 0.5% larger. In the measured cell, the relaxed fractional coordinates put every atom within 0.01 Å of its measured place.", "The measured enthalpy of formation is −2.058 eV per atom, at 298 K, from calorimetry and phase equilibria, taken here to be of the form with space group Fd-3m (assessed by Robie et al., American Mineralogist, 1984).", "The measured bulk modulus is 227 GPa, by x-ray diffraction under pressure, on single crystals (Finger et al., American Mineralogist, 1979).", "The measured Debye temperature is 708 K, from the elastic constants, on a single crystal (assessed by Robie, USGS Open-File Report 88-663, 1988).", "The measured heat capacity is 17.25 J/(K·mol of atoms), at 298 K (assessed by Robie and Hemingway, U.S. Geological Survey Bulletin 2131, 1995).", "The measured mean linear thermal expansion is 9.7 × 10⁻⁶/K, from 296 to 973 K, by x-ray diffraction, on a single crystal (Finger et al., American Mineralogist, 1979).", "The measured elastic constants are C₁₁ = 366 GPa, C₁₂ = 155 GPa and C₄₄ = 106 GPa, at 293 K, by Brillouin spectroscopy, on a single crystal (Bass et al., Physics and Chemistry of Minerals, 1984).", "A measured enthalpy of formation is usually for about 298 K, and from the elements in their standard states. It includes zero-point motion and the heat that the compound and its elements take up from 0 K, which a calculated formation energy leaves out.", "Measured: density 5.35 g/cm³ (spinel).", "Measured: density 5.351 g/cm³ (spinel, single crystal, 298 K).", "Measured: formation enthalpy -1390 kJ/mol (powder, 298.15 K).", "Measured: formation enthalpy -2.058 eV/atom (powder, 298.15 K).", "Measured: formation enthalpy -2.03 eV/atom (spinel, 298 K).", "Measured: volume 9.30 Å³/atom (293 K, diffraction).", "Measured: volume 9.30 Å³/atom (296 K, diffraction)."], "notes_on_the_results": {"notes": ["Through its 6 O, Ni shares edges with 6 Ni, and corners with 6 Si. Through its 4 O, Si shares corners with 12 Ni.", "Another structure of this formula, a measured one (COD 9000630) in space group Pnma, lies 1 meV per atom below the crystal, which counts as a tie, and its volume is about 9% larger.", "The relaxed crystal is itself among the listed phases, one from the Materials Project, and the Materials Project or the COD lists a sample in its space group.", "Occupations of the d shells' natural orbitals, out of 1 for each spin, with U = 2.4 eV on Ni: Ni, majority 1.00 × 5 and minority 1.00 × 2, 0.99, 0.14 × 2."]}, "run_times": {"relaxation_and_ground_state": ["r²SCAN+U single point, 11 runs: from 3 s (14 atoms, 4×4×4 k-mesh, light settings) to 70 s (28 atoms, 216 k-points, spin-polarised) on 4 vCPUs, summing to 2.9 min.", "r²SCAN+U relaxation (14 atoms, 4×4×4 k-mesh, spin-polarised, 5 steps): 9 s on 4 vCPUs (Intel Xeon 6975P-C).", "r²SCAN+U single point with band energies (28 atoms, 216 k-points, bands at 43 k-points, spin-polarised): 48 s on 16 vCPUs (AMD EPYC).", "r²SCAN+U single point with band energies (28 atoms, 216 k-points, bands at 6 k-points, spin-polarised): 56 s on 4 vCPUs (Intel Xeon 6975P-C).", "Together these used 29 vCPU-minutes."]}}